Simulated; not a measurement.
{"formula": "Rb2MnZr3O8", "space_group": "R3m", "property": "magnetic ground state among collinear orders", "method": {"name": "r²SCAN+U (U = 1.7 eV on Mn)", "program": "dft", "known_error": "On oxides and halides with a U in our tests, it told rightly whether a magnet has a net moment or is an antiferromagnet in 158 of 184, missed measured ordered moments by 0.3 μB on average, and gave an order to 10 of 11 that really have none. Its competing phases and elements may have used any of our builds. Put on one zero, their energies agreed within 0.13 meV per atom in nine of ten, but about one magnetic run in fifty ended in another state."}, "notes": ["The moments are spins alone, and a site's is that within a sphere whose radius is about 0.4 of its atom's shortest bond.", "A label such as O3 counts that element's sites, in the structure's order.", "In our tests on oxides of divalent Mn or Ni, the gap in r²SCAN with a U was mostly too narrow, by up to 1.8 eV.", "The nearest spins form triangles, whose three spins can't all be opposed. So a non-collinear order, which this search leaves out, may be lower."], "caution": "Some of these results are doubtful; see the notes after them.", "structure": {"cell": {"a": 6.483, "c": 20.417}, "sites": [["Rb", "3a", 0, 0, 0], ["Rb", "3a", 0, 0, 0.3541], ["Mn", "3a", 0, 0, 0.5206], ["Zr", "9b", 0.1664, 0.8336, 0.8338], ["O", "3a", 0, 0, 0.2193], ["O", "3a", 0, 0, 0.7831], ["O", "9b", 0.1585, 0.8415, 0.1179], ["O", "9b", 0.1781, 0.8219, 0.5541]], "relaxed_in": "r²SCAN+U (U = 1.7 eV on Mn)", "starting_structure": "a calculated one from the Alexandria database"}, "values": {"magnetic_order": "antiferromagnetic", "kind_of_order_is_decided_in_this_method": true, "net_moment_μB_per_formula_unit": 0.0, "site_moments_μB": {"Mn": [4.17, -4.17], "O3": [0.03, -0.03], "O4": [0.04, -0.04]}, "list_of_orders": [{"order": "the ground state's order (spins opposed in 2/3 of the Mn–Mn pairs at 6.48 Å and 1/3 at 7.77 Å)", "energy_meV_per_magnetic_atom": -0.9}, {"order": "spins opposed in 2/3 of the Mn–Mn pairs at 6.48 Å and 2/3 at 7.77 Å", "energy_meV_per_magnetic_atom": -0.9}, {"order": "spins opposed in none of the Mn–Mn pairs at 6.48 Å and all at 7.77 Å", "energy_meV_per_magnetic_atom": 0.0}, {"order": "parallel spins", "energy_meV_per_magnetic_atom": 0}]}, "ground_state": {"method": "r²SCAN+U", "program": "dft", "energy_above_hull_meV_per_atom": 58}, "notes_on_the_results": {"notes": ["By their coarse meshes of k-points, the list's energies can be several meV off.", "The lowest orders that were compared lie within 1 meV per magnetic atom of each other, so in this method the crystal would order only below about 10 K, if at all, unless other pairs of spins couple more strongly.", "Spins are opposed in 2/3 of the Mn–Mn pairs at 6.48 Å and in 1/3 at 7.77 Å. The spins form alternating (101) layers, 5.4 Å apart. With its spins parallel, the net moment is 5.00 μB per formula unit, which counts the spin outside the spheres too.", "This is the lowest state found from four collinear starts. The list's distances and energies, per Mn, are from rougher runs with fewer k-points, on the structure relaxed from parallel spins. With the full k-points, and relaxed only where that promised a gain, this state lies 0.9 meV per Mn below parallel spins. Relaxing this order promised next to no gain, so its structure is the one to which the parallel start relaxed."]}}